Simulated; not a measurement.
{"formula": "SiCH2Cl3", "space_group": "P2_1/c", "property": "band gap under pressure", "method": {"name": "r²SCAN+rVV10, from cells of slightly less and more volume with the shape and atoms relaxed, at 0 K", "program": "dft", "known_error": "In our tests of r²SCAN on nine mostly stiff crystals without moments, the gap's dE/d ln V was on average 1.0 eV from the measured one and its dE/dP 7 meV per GPa, though a soft crystal's error per GPa can be many times that."}, "notes": ["Its molecules, chains or layers are only weakly bound to one another, so the modulus, and any slope per GPa, is rough.", "The remaining notes are on the crystal's structure and ground state.", "In a crystal of molecules, the gap in r²SCAN+rVV10 was typically 35 to 45% narrower than by G₀W₀ in our tests."], "caution": "Some of these results are doubtful; see the notes after them.", "structure": {"cell": {"a": 6.087, "b": 9.312, "c": 11.007, "beta": 122.64}, "sites": [["Si", "4e", 0.1979, 0.1592, 0.3415], ["C", "4e", 0.3637, 0.0199, 0.4831], ["H", "4e", 0.2355, 0.5743, 0.9468], ["H", "4e", 0.3736, 0.0603, 0.5795], ["Cl", "4e", 0.1646, 0.6989, 0.1981], ["Cl", "4e", 0.1603, 0.0967, 0.1538], ["Cl", "4e", 0.4033, 0.1534, 0.9019]], "relaxed_in": "r²SCAN+rVV10", "starting_structure": "a measured one from the Crystallography Open Database"}, "values": {"gap_slope_with_pressure_meV_per_GPa": 69.4, "gap_slope_with_log_volume_eV": -0.64, "least_direct_gap_slope_with_log_volume_eV": -0.96, "hydrostatic_bulk_modulus_GPa": 9.2}, "ground_state": {"method": "r²SCAN+rVV10", "program": "dft", "energy_above_hull_meV_per_atom": 8, "band_gap_eV": 6.08, "magnetic_order": "none"}, "notes_on_the_results": {"notes": ["With 2% less and more volume (steps of 0.02 in ln V), and the shape and atoms relaxed, the pressure changes by +0.20 and −0.17 GPa, which is a bulk modulus of 9.2 GPa. Each 1% of volume changes a by 0.39%, b by 0.30% and c by 0.32%, and the angles too.", "The r²SCAN+rVV10 gap changes by +14 meV when squeezed and by −12 meV when stretched, so dE/d ln V is −0.64 eV and dE/dP is 69.4 meV per GPa.", "The least direct gap changes by +21 meV when squeezed and by −18 meV when stretched, so its dE/d ln V is −0.96 eV and its dE/dP is 104.3 meV per GPa.", "A slope of under 1 eV in the volume is within the method's error, so even its sign is unsure."]}, "run_times": {"this_property": ["r²SCAN+rVV10 relaxation in a fixed cell, 9 runs (28 atoms, 72 k-points): from 11 s (3 steps) to 34 s (6 steps) on 16 vCPUs, summing to 3.1 min.", "r²SCAN+rVV10 single point with band energies, 3 runs (28 atoms): from 6 s (24 k-points, bands at 29 k-points) to 12 s (16 k-points, bands at 73 k-points) on 16 vCPUs (AMD EPYC), summing to 24 s.", "Together these used 56 vCPU-minutes."]}}